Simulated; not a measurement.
{"formula": "TlGa3Cl8", "space_group": "C2/m", "property": "electric field gradients and quadrupole couplings", "method": {"name": "r²SCAN+rVV10", "program": "dft", "known_error": "In our tests on 74 crystals, 83 quadrupole couplings of various elements lay typically 10% from the measured ones, and within 25% four times in five, though small ones can be far off."}, "notes": ["The gradients are for atoms at rest. Vzz is the tensor's principal value of largest size. A coupling is the size of eQVzz/h, for the isotope's tabulated quadrupole moment Q (Stone, IAEA, INDC(NDS)-0833, 2021). A site's number counts its element's sites in the structure's order.", "Spin–orbit coupling is left out, which can move the gradients at and beside Tl. In our tests it moved some heavy elements' by next to nothing, and Bi's in Bi₂Se₃ by over half.", "We haven't compared a gradient at Tl with measurement, so the known error doesn't cover it.", "The remaining notes are on the crystal's structure and ground state.", "Without spin–orbit coupling, the gap in r²SCAN+rVV10 of a halide of Tl or Pb is typically about 10% too narrow.", "With spin–orbit coupling a gap in r²SCAN+rVV10 is usually too narrow, so it needn't be nearer the real one than the gap without."], "caution": "The crystal's structure or ground state is in some doubt; see the notes after the results.", "values": {"sites": {"Tl": {"Vzz_1e21_V_per_m2": -10.4, "asymmetry": 0.65}, "Ga1": {"Vzz_1e21_V_per_m2": -1.9, "asymmetry": 0.43, "isotope": "69Ga", "quadrupole_coupling_size_MHz": 7.87, "highest_NQR_line_MHz": 4.05}, "Ga2": {"Vzz_1e21_V_per_m2": -2.03, "asymmetry": 0.26, "isotope": "69Ga", "quadrupole_coupling_size_MHz": 8.38, "highest_NQR_line_MHz": 4.24}, "Cl1": {"Vzz_1e21_V_per_m2": 18.3, "asymmetry": 0.12, "Vzz_axis": "towards a neighbouring Ga", "isotope": "35Cl", "quadrupole_coupling_size_MHz": 36.2, "highest_NQR_line_MHz": 18.1}, "Cl2": {"Vzz_1e21_V_per_m2": 18.1, "asymmetry": 0.02, "Vzz_axis": "towards a neighbouring Ga", "isotope": "35Cl", "quadrupole_coupling_size_MHz": 35.8, "highest_NQR_line_MHz": 17.9}, "Cl3": {"Vzz_1e21_V_per_m2": 15.2, "asymmetry": 0.09, "Vzz_axis": "towards a neighbouring Ga", "isotope": "35Cl", "quadrupole_coupling_size_MHz": 30.0, "highest_NQR_line_MHz": 15.0}}}, "structure": {"cell": {"a": 9.829, "b": 7.1, "c": 10.033, "beta": 92.61}, "sites": [["Tl", "2a", 0, 0, 0], ["Ga", "2c", 0, 0, 0.5], ["Ga", "4i", 0.4312, 0, 0.7421], ["Cl", "4i", 0.3097, 0, 0.5554], ["Cl", "4i", 0.3251, 0, 0.9283], ["Cl", "8j", 0.0625, 0.2502, 0.7426]], "relaxed_in": "r²SCAN+rVV10", "starting_structure": "a calculated one from the Alexandria database"}, "ground_state": {"method": "r²SCAN+rVV10", "program": "dft", "energy_above_hull_meV_per_atom": 44, "magnetic_order": "none"}, "notes_on_the_results": {"notes": ["By Löwdin's projections, Cl1's p orbital along the axis of Vzz holds 1.60 electrons, and the two across it 1.90 each on average; Cl2's p orbital along the axis of Vzz holds 1.60 electrons, and the two across it 1.90 each on average; Cl3's p orbital along the axis of Vzz holds 1.62 electrons, and the two across it 1.87 each on average. These counts move charge from anions to cations, so they compare only between sites with like neighbours, and to about 0.03 electron. In our tests such counts followed large changes of a gradient, but not always those of about 10%.", "The remaining notes are on the crystal's structure and ground state.", "The crystal's relaxation moved far from the starting structure."]}, "run_times": {"this_property": ["r²SCAN+rVV10 single point with electric field gradients (12 atoms, 108 k-points): 10 s on 16 vCPUs (Intel Xeon).", "r²SCAN+rVV10 single point (12 atoms, 108 k-points): 6 s on 16 vCPUs (AMD EPYC).", "Together these used 4.3 vCPU-minutes."]}}